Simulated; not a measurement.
{"formula": "Ca3Ga2Al4", "space_group": "C2/m", "property": "electric field gradients and quadrupole couplings", "method": {"name": "r²SCAN", "program": "dft", "known_error": "In our tests on 74 crystals, 83 quadrupole couplings of various elements lay typically 10% from the measured ones, and within 25% four times in five, though small ones can be far off."}, "notes": ["The gradients are for atoms at rest. Vzz is the tensor's principal value of largest size. A coupling is the size of eQVzz/h, for the isotope's tabulated quadrupole moment Q (Stone, IAEA, INDC(NDS)-0833, 2021). A site's number counts its element's sites in the structure's order."], "caution": "Some of these results are doubtful; see the notes after them.", "values": {"sites": {"Ca1": {"Vzz_1e21_V_per_m2": -2.28, "asymmetry": 0.53, "isotope": "43Ca", "quadrupole_coupling_size_MHz": 2.25, "highest_NQR_line_MHz": 0.469}, "Ca2": {"Vzz_1e21_V_per_m2": 0.68, "asymmetry": 0.05, "isotope": "43Ca", "quadrupole_coupling_size_MHz": 0.674, "highest_NQR_line_MHz": 0.144}, "Ga": {"Vzz_1e21_V_per_m2": 5.7, "asymmetry": 0.25, "isotope": "69Ga", "quadrupole_coupling_size_MHz": 23.6, "highest_NQR_line_MHz": 11.9}, "Al1": {"Vzz_1e21_V_per_m2": 2.22, "asymmetry": 0.26, "Vzz_axis": "at 90° to its shortest bond (to Ga)", "isotope": "27Al", "quadrupole_coupling_size_MHz": 7.88, "highest_NQR_line_MHz": 2.33}, "Al2": {"Vzz_1e21_V_per_m2": 1.32, "asymmetry": 0.16, "Vzz_axis": "at 84° to its shortest bond (to Ga)", "isotope": "27Al", "quadrupole_coupling_size_MHz": 4.69, "highest_NQR_line_MHz": 1.4}}}, "structure": {"cell": {"a": 10.845, "b": 4.514, "c": 8.731, "beta": 107.35}, "sites": [["Ca", "2a", 0, 0, 0], ["Ca", "4i", 0.3604, 0, 0.3196], ["Ga", "4i", 0.3429, 0, 0.6821], ["Al", "4i", 0.0953, 0, 0.4241], ["Al", "4i", 0.2734, 0, 0.9381]], "relaxed_in": "r²SCAN", "starting_structure": "a calculated one from the Alexandria database"}, "ground_state": {"method": "r²SCAN", "program": "dft", "energy_above_hull_meV_per_atom": 54, "magnetic_order": "none"}, "notes_on_the_results": {"notes": ["By Löwdin's projections, Al1's p orbital along the axis of Vzz holds 0.67 electrons, and the two across it 0.77 each on average; Al2's p orbital along the axis of Vzz holds 0.86 electrons, and the two across it 0.79 each on average. These counts move charge from anions to cations, so they compare only between sites with like neighbours, and to about 0.03 electron. In our tests an imbalance of under 0.2 electron followed the gradient poorly.", "At Ca1, Ca2 and Ga, a coarser mesh of k-points may change the gradient by up to a quarter, or by 0.04 × 10²¹ V/m² where it is small."]}, "run_times": {"this_property": ["r²SCAN single point with electric field gradients, 2 runs (9 atoms): 11 s (972 k-points) and 22 s (1,944 k-points) on 16 vCPUs.", "r²SCAN single point (9 atoms, 480 k-points): 9 s on 16 vCPUs (AMD EPYC).", "Together these used 11 vCPU-minutes."]}}